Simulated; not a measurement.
{"material": "amorphous Mo₄₄B₄₀Co₁₀W₆", "nominal_atomic_percent": {"B": 40.0, "Co": 10.0, "Mo": 44.0, "W": 6.0}, "how_its_cells_were_made": "The learned potential PET-OMat-S 1.0 cooled 6 melts of about 100 atoms (starting temperature 3500 to 3800 K) at 96 to 100 K/ps, with its pressure corrected to DFT's, to 45% of their starting temperature, and then to 300 K in a few ps. VASP, in r²SCAN at one k-point, with collinear spin from a ferromagnetic start, then relaxed each glass's atoms and volume at 0 K. So fast a quench leaves more disorder than a real glass has, and the composition may really crystallise or unmix.", "cell": "Number 1 of 6. One cell's values scatter about the glass's.", "atoms_in_the_cell": {"B": 40, "Co": 10, "Mo": 44, "W": 6}, "structure": {"method": "A learned potential's quench, relaxed in r²SCAN by VASP.", "cubic_cell_side_angstrom": 10.427, "positions_angstrom": {"B": [[10.07, 8.38, 2.9], [2.29, 4.71, 6.14], [1.33, 6.21, 10.01], [3.63, 2.69, 0.65], [4.59, 3.38, 7.18], [5.51, 9.72, 5.29], [8.7, 2.6, 9.5], [3.4, 4.86, 4.65], [8.7, 2.35, 2.65], [3.65, 3.8, 8.61], [9.83, 10.29, 8.08], [7.07, 3.02, 9.01], [6.0, 0.23, 7.91], [4.78, 2.22, 4.26], [7.24, 1.5, 10.03], [2.86, 8.99, 9.3], [1.13, 4.71, 0.8], [0.2, 6.54, 8.72], [3.19, 1.77, 3.64], [1.33, 3.31, 6.49], [6.94, 7.41, 0.19], [8.63, 6.45, 6.2], [6.66, 4.67, 3.12], [4.08, 6.68, 1.7], [2.75, 8.55, 6.2], [5.12, 3.54, 0.4], [6.34, 3.08, 7.31], [10.0, 3.29, 6.05], [0.05, 10.32, 0.79], [4.29, 9.46, 10.33], [0.49, 0.59, 9.48], [7.82, 4.66, 9.51], [5.73, 7.35, 7.47], [1.34, 7.77, 2.93], [0.0, 2.34, 3.11], [7.38, 2.61, 5.71], [3.74, 9.83, 1.65], [6.12, 8.4, 4.11], [8.62, 9.09, 8.73], [7.35, 9.18, 2.99]], "Co": [[6.82, 2.56, 3.58], [1.91, 4.58, 8.14], [6.69, 6.49, 5.89], [4.7, 8.03, 5.65], [2.16, 0.3, 2.69], [8.94, 0.39, 9.8], [9.09, 2.23, 4.67], [9.67, 0.16, 6.08], [3.27, 2.98, 5.33], [8.3, 5.95, 0.54]], "Mo": [[5.19, 0.27, 3.33], [5.63, 8.52, 1.64], [2.47, 0.45, 0.06], [1.81, 2.83, 9.83], [3.31, 0.12, 5.3], [2.3, 5.68, 2.66], [8.37, 4.65, 4.71], [8.63, 8.43, 4.76], [9.78, 4.41, 2.21], [7.7, 6.79, 2.89], [4.52, 3.59, 2.62], [8.17, 4.22, 7.3], [4.35, 9.39, 7.73], [10.02, 8.06, 7.07], [8.75, 8.7, 0.97], [0.03, 6.79, 1.35], [5.44, 1.38, 6.14], [4.99, 6.26, 3.77], [5.87, 5.61, 1.16], [0.96, 9.14, 4.72], [0.38, 8.73, 9.67], [10.18, 2.08, 0.84], [4.82, 7.33, 9.55], [10.41, 2.25, 7.97], [8.01, 6.81, 8.59], [9.72, 0.16, 3.07], [1.09, 1.48, 4.95], [10.22, 6.49, 4.14], [2.31, 7.19, 8.13], [9.99, 4.59, 9.63], [7.54, 0.6, 1.71], [7.79, 1.34, 7.68], [5.08, 1.93, 8.94], [3.41, 8.42, 3.43], [0.89, 4.1, 4.44], [7.1, 9.05, 6.82], [5.68, 4.71, 8.93], [2.0, 2.98, 2.19], [5.15, 1.1, 0.9], [6.61, 9.61, 9.68], [3.33, 5.06, 0.12], [4.2, 5.76, 6.91], [0.1, 5.39, 6.78], [2.79, 1.89, 7.53]], "W": [[1.6, 10.03, 7.53], [5.68, 4.13, 5.3], [2.19, 6.69, 5.18], [7.55, 0.36, 4.69], [7.39, 3.39, 1.02], [2.56, 7.97, 0.84]]}}, "density": {"method": "The volume that VASP's r²SCAN gave after the learned potential's quench.", "known_error": "Against 31 measured amorphous metals it was 3% high on average, and its root-mean-square error in a change was 9%.", "g_per_cm3": 9.3}}